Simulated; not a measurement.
{"formula": "KFeO2", "space_group": "Pbca", "property": "relaxed structure and ground state", "method": {"name": "PBE", "program": "VASP 6.6.1", "in_general": "The crystal is relaxed with density functional theory in VASP, a plane-wave PAW code, using PBE, a GGA functional, with spin. DFT starts from a learned potential's guess (PET-MAD or PET-OMat) where that lies near the starting structure, and from the starting structure too where the guess goes far. A few collinear magnetic orders are tried wherever a moment survives, and the relaxation keeps the starting symmetry unless such an order lowers it. All this is at 0 K, for perfectly ordered crystals, without zero-point energy, spin–orbit coupling, a Hubbard U or long-range dispersion forces. VASP gives the energies, forces and stresses, and our own optimiser moves the atoms and the cell, with the stress corrected for the finite cutoff."}, "values": {"volume_Å3_per_atom": 16.01, "density_g_per_cm3": 3.29, "formation_energy_eV_per_atom": -1.53, "band_gap_eV": 1.7, "least_direct_gap_eV": 1.7, "magnetic_order": "antiferromagnetic", "net_spin_moment_μB_per_formula_unit": 0.0, "largest_atomic_spin_moment_μB": 3.2}, "structure": {"cell": {"a": 5.664, "b": 11.329, "c": 15.966}, "sites": [["K", "8c", 0.1677, 0.2321, 0.1874], ["K", "8c", 0.2568, 0.0064, 0.5642], ["Fe", "8c", 0.1956, 0.2339, 0.4376], ["Fe", "8c", 0.235, 0.5108, 0.8122], ["O", "8c", 0.074, 0.5217, 0.2204], ["O", "8c", 0.1191, 0.7222, 0.0293], ["O", "8c", 0.1931, 0.5862, 0.403], ["O", "8c", 0.2268, 0.1666, 0.8456]], "relaxed_in": "PBE", "starting_structure": "a measured one from the Crystallography Open Database", "before_relaxation": {"space_group": "Pbca", "cell": {"a": 5.577, "b": 11.227, "c": 15.89}, "sites": [["K", "8c", 0.184, 0.238, 0.18], ["K", "8c", 0.242, 0.008, 0.572], ["Fe", "8c", 0.215, 0.237, 0.435], ["Fe", "8c", 0.243, 0.506, 0.817], ["O", "8c", 0.068, 0.519, 0.216], ["O", "8c", 0.091, 0.711, 0.017], ["O", "8c", 0.157, 0.584, 0.404], ["O", "8c", 0.218, 0.169, 0.839]]}}, "measured": ["Measured at an unlisted temperature: a = 5.577 Å, b = 11.227 Å and c = 15.890 Å (Tomkowicz and Szytuła, Journal of Physics and Chemistry of Solids 38, 1117, 1977; COD 1530885). The relaxed volume is 3.0% larger. In the measured cell, the relaxed fractional coordinates put every atom within 0.28 Å of its measured place. One K atom's 2 nearest K in the measured crystal lie at a mean of 3.31 Å, and in the relaxed one the same atoms lie at a mean of 3.48 Å. One K atom's nearest Fe in the measured crystal lies at 3.19 Å, and in the relaxed one those two lie 3.34 Å apart. Either the calculation or the measurement may be at fault, since published coordinates are often much less sure than the cell."], "notes_on_the_results": {"notes": ["Relaxed KFeO₂: space group Pbca, 64 atoms in the primitive cell, 16.01 Å³ per atom, 3.29 g/cm³", "Neighbours: K1 has 8 O at 2.79 to 3.41 Å, 2 Fe at 3.34 and 3.42 Å and 3 K (1 at 3.37 and 2 at 3.47 Å) [2 more O at 3.86 to 3.90 Å]. K2 has 8 O (4 at 2.72 to 2.76 and 4 at 3.20 to 3.57 Å), 3 Fe (1 at 3.29, 1 at 3.41 and 1 at 3.49 Å) and 2 K at 3.37 and 3.44 Å [2 more O at 3.79 to 3.89 Å]. Fe1 and Fe2 have 4 O at 1.86 to 1.87 Å [FeO₄ tetrahedron, angles 106 to 114°]. O1 has 2 Fe at 1.86 Å (137° apart) and 4 K at 2.72 to 3.37 Å. O2 has 2 Fe at 1.86 and 1.87 Å (138° apart) and 3 K (1 at 2.76, 1 at 2.80 and 1 at 3.20 Å). O3 has 2 Fe at 1.86 and 1.87 Å (133° apart) and 4 K (2 at 2.74, 1 at 3.00 and 1 at 3.40 Å). O4 has 2 Fe at 1.86 Å (144° apart) and 4 K (2 at 2.79 to 2.80 and 2 at 3.41 to 3.53 Å). The shortest Fe–Fe distance is 3.43 Å.", "DFT ends in this structure from the starting structure.", "Formation energy: −1.530 eV per atom, from bcc K (space group Im-3m), ferromagnetic bcc Fe (space group Im-3m) and O₂ molecules.", "Magnetism: antiferromagnetic, with no net moment. Spins are opposed in all of the Fe1–Fe2 pairs at 3.43 Å and in all of the Fe2–Fe2 pairs at 3.46 Å. The spins form alternating (001) layers, 2.0 Å apart. The pairs that O bridges at over 140° are Fe–O–Fe at 3.54 Å (144°), all opposed. The moments within atomic spheres, whose radii are about 0.4 of each atom's shortest bond and so grow with it, are Fe1 ±3.20, Fe2 ±3.19 μB. A doubled cell would be over our limit of 80 atoms, so spins that are one cell apart were parallel in every start.", "This is the lowest state found from nine collinear starts. On the structure relaxed from parallel spins, rougher runs with fewer k-points give the states these energies in meV per Fe, by the share of pairs that are opposed: this order (all of Fe1–Fe2 at 3.45 Å, all of Fe2–Fe2 at 3.50 Å, all of Fe1–Fe1 at 3.52 Å and all of Fe1–Fe2 at 3.57 Å), −586; none of Fe1–Fe2 at 3.45 Å, all of Fe2–Fe2 at 3.50 Å, all of Fe1–Fe1 at 3.52 Å and all of Fe1–Fe2 at 3.57 Å, −465; all of Fe1–Fe2 at 3.45 Å, all of Fe2–Fe2 at 3.50 Å, none of Fe1–Fe1 at 3.52 Å and all of Fe1–Fe2 at 3.57 Å, −456; parallel, 0. With each relaxed and with the full k-points, this state lies 647 meV per Fe below parallel spins. The list leaves out further states, from −455 up.", "Band gap (PBE): 1.70 eV, direct, at a point near k = (0.4, 0, 0). Here k is in the reciprocal axes of the conventional cell."]}, "run_times": {"this_calculation": ["The learned potential PET-OMat, first guess at the structure, which DFT may not use (64 atoms): 15 s on 4 vCPUs (AMD EPYC).", "VASP, PBE single point, 15 runs (64 atoms): from 10 min (6 k-points, spin-polarised, light settings) to 90 min (32 k-points, spin-polarised) on 32 vCPUs, summing to 7.5 h.", "The learned potential PET-OMat, finite-difference Hessian to precondition DFT's relaxation, 4 runs (64 atoms): 14 to 20 s each on 4 vCPUs, summing to 68 s.", "VASP, PBE relaxation, unfinished (64 atoms, 30 k-points, spin-polarised): 10 h on 32 vCPUs (AMD EPYC).", "VASP, PBE relaxation, 3 runs (64 atoms, spin-polarised): from 69 min (6 k-points, 5 steps) to 2.6 h (8 k-points, 8 steps) on 32 vCPUs, summing to 6.3 h.", "VASP, PBE single point with band energies (64 atoms, 30 k-points, bands at 56 k-points, spin-polarised): 5.0 h on 32 vCPUs (Intel Xeon).", "Together these used 922 vCPU-hours."]}}